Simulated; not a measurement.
{"formula": "LiLuCu2F8", "space_group": "I422", "property": "band gap", "method": {"name": "HSE06, without phonons or spin–orbit coupling", "program": "dft", "known_error": "In our tests on 44 magnetic insulators of 3d metals, HSE06 missed the measured gap, mostly an edge of absorption, by 0.7 eV on average, and was usually too wide."}, "notes": ["Whether the gap is direct is judged in the zone of the magnetic cell, which is twice as large as the crystal's primitive cell and folds its bands.", "Excitations within a partly filled d shell can absorb light far below this gap.", "HSE06 with spin–orbit coupling isn't set up here for magnets.", "Spin–orbit coupling, which is left out, may change this gap.", "The remaining notes are on the crystal's structure and ground state.", "r²SCAN can choose the wrong magnetic order, or give one to a crystal that really has none."], "structure": {"cell": {"a": 5.201, "c": 10.118}, "sites": [["Li", "2a", 0, 0, 0], ["Lu", "2b", 0, 0, 0.5], ["Cu", "4d", 0, 0.5, 0.25], ["F", "16k", 0.1804, 0.3112, 0.6195]], "relaxed_in": "r²SCAN", "starting_structure": "a calculated one, made by putting other elements into a structure from the Materials Project or the Crystallography Open Database and relaxing it with the learned potential PET-OMat"}, "values": {"band_gap_eV": 5.53, "gap_type": "indirect", "least_direct_gap_eV": 5.58, "band_gap_with_spin_orbit_eV": null, "sizes_of_the_largest_moments_within_atomic_spheres_μB": {"Cu": 0.82}}, "ground_state": {"method": "r²SCAN", "program": "dft", "energy_above_hull_meV_per_atom": 31, "band_gap_eV": 2.22, "magnetic_order": "antiferromagnetic"}, "run_times": {"this_property": ["HSE06 single point (24 atoms, 32 k-points, spin-polarised): 22 s on 16 vCPUs (AMD EPYC)."]}}